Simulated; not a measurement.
{"formula": "AgBiF4", "space_group": "P4/mmm", "property": "spin–orbit splittings at the band edges", "method": {"name": "r²SCAN with spin–orbit coupling", "program": "dft", "known_error": "In our tests on 11 semiconductors with no atom heavier than tellurium, r²SCAN's split-off energies were typically 5% under the measured ones (in Carrier and Wei, arXiv:cond-mat/0403409), while its gaps are usually too narrow, and its spin splittings have had only one test against measurement (Sakano et al., arXiv:1205.3005)."}, "notes": ["The bands, and so the gap, were made self-consistent with spin–orbit coupling, with no atom moved.", "The crystal has an inversion, which with time reversal keeps every level twofold, so no band's spins are split.", "The remaining notes are on the crystal's structure and ground state.", "r²SCAN puts Cu's and Ag's filled d levels too high, so such a compound's gap is typically 1 to 2 eV too narrow, and can close.", "With spin–orbit coupling a gap in r²SCAN is usually too narrow, so it needn't be nearer the real one than the gap without."], "values": {"r²SCAN_gap_without_the_coupling_eV": 2.41, "r²SCAN_gap_with_the_coupling_eV": 1.92, "valence_top_at": "Γ", "conduction_bottom_at": "Z", "valence_spin_splitting_meV": 0, "valence_spin_splitting_coefficient_α_eV_Å": 0, "conduction_spin_splitting_meV": 0, "conduction_spin_splitting_coefficient_α_eV_Å": 0}, "structure": {"cell": {"a": 3.957, "c": 5.816}, "sites": [["Ag", "1a", 0, 0, 0], ["Bi", "1d", 0.5, 0.5, 0.5], ["F", "4i", 0, 0.5, 0.2734]], "relaxed_in": "r²SCAN", "starting_structure": "a calculated one, made by putting other elements into a structure from the Materials Project or the Crystallography Open Database and relaxing it with the learned potential PET-OMat"}, "ground_state": {"method": "r²SCAN", "program": "dft", "energy_above_hull_meV_per_atom": 19, "magnetic_order": "none"}, "notes_on_the_results": {"notes": ["Without the coupling, neither edge is a threefold level that lies clear of the other bands, so no split-off energy is given."]}, "run_times": {"this_property": ["r²SCAN+SOC single point with band energies (6 atoms, 96 k-points, with a search for the band edges over many further k-points): 7 s on 16 vCPUs (AMD EPYC)."]}}